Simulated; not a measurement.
{"formula": "HfTiNi", "space_group": "Cmcm", "property": "Bader charges", "method": {"name": "r²SCAN, with Bader's analysis of the density", "program": "our DFT code", "known_error": "In our tests on over 100 crystals, our DFT code's and VASP's mean charges of an element differed by 0.01 e in the median, and by about 0.3 e at most, in perchlorates, where our DFT code's match a calculation with all the electrons."}, "notes": ["A Bader charge is not an oxidation state: in a salt it's usually smaller, and in an alloy it also counts how the atoms share the space.", "Our own script averages the atoms' charges, and gives any maximum of the density on a bond between two like atoms of a non-metal or metalloid to those atoms.", "Electrons between the atoms, as in an electride, count as an atom's unless the density has a maximum there.", "The values leave out spin–orbit coupling."], "caution": "The crystal's structure or ground state is in some doubt; see the notes after the results.", "values": {"mean_charges_e": {"Hf": 0.74, "Ti": 0.83, "Ni": -1.39}, "mean_basin_volumes_Å3": {"Hf": 16.9, "Ti": 12.8, "Ni": 18.0}, "electrons_outside_the_atoms_per_formula_unit": 0.18}, "structure": {"cell": {"a": 4.354, "b": 10.176, "c": 4.379}, "sites": [["Hf", "4c", 0, 0.1, 0.25], ["Ti", "4c", 0, 0.4088, 0.25], ["Ni", "4c", 0, 0.752, 0.25]], "relaxed_in": "r²SCAN", "starting_structure": "a calculated one from the Alexandria database"}, "ground_state": {"method": "r²SCAN", "program": "our DFT code", "energy_above_hull_meV_per_atom": 81, "magnetic_order": "antiferromagnetic", "kind_of_order_is_decided_in_this_method": false}, "notes_on_the_results": {"notes": ["The density has maxima away from the nuclei, whose 0.18 electrons per formula unit belong to no atom.", "The remaining notes are on the crystal's structure and ground state.", "The magnetic order is undecided, since the lowest states are too close to rank with confidence. Only some starts reach its moments, and DFT often gives such a metal moments that the real one lacks, so this one's may not be real."]}, "run_times": {"this_property": ["Our DFT code, r²SCAN single point with Bader charges (6 atoms, 900 k-points, spin-polarised): 4.4 min on 4 vCPUs (AMD EPYC)."]}}